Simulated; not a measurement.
{"formula": "TlAs4O6Br", "space_group": "P6/mmm", "property": "band gap under pressure", "method": {"name": "r²SCAN+rVV10, from cells of slightly less and more volume with the shape and atoms relaxed, at 0 K", "program": "dft", "known_error": "In our tests of r²SCAN on nine mostly stiff crystals without moments, the gap's dE/d ln V was on average 1.0 eV from the measured one and its dE/dP 7 meV per GPa, though a soft crystal's error per GPa can be many times that."}, "notes": ["Its molecules, chains or layers are only weakly bound to one another, so the modulus, and any slope per GPa, is rough.", "The slopes leave out spin–orbit coupling, which can change them.", "The remaining notes are on the crystal's structure and ground state.", "The gap in r²SCAN+rVV10 is typically 20 to 30% too narrow, by our tests."], "caution": "Some of these results are doubtful; see the notes after them.", "values": {"gap_slope_with_pressure_meV_per_GPa": null, "gap_slope_with_log_volume_eV": null, "least_direct_gap_slope_with_log_volume_eV": null, "hydrostatic_bulk_modulus_GPa": 34.7}, "structure": {"cell": {"a": 5.266, "c": 8.946}, "sites": [["Tl", "1a", 0, 0, 0], ["As", "4h", "1/3", "2/3", 0.2944], ["O", "6i", 0.5, 0, 0.1857], ["Br", "1b", 0, 0, 0.5]], "relaxed_in": "r²SCAN+rVV10", "starting_structure": "a calculated one, made by putting other elements into a structure from the Materials Project or the Crystallography Open Database and relaxing it with the learned potential PET-OMat"}, "ground_state": {"method": "r²SCAN+rVV10", "program": "dft", "energy_above_hull_meV_per_atom": 0, "band_gap_eV": 3.69, "band_gap_with_spin_orbit_eV": 3.63, "magnetic_order": "none"}, "notes_on_the_results": {"notes": ["With 2% less and more volume (steps of 0.02 in ln V), and the shape and atoms relaxed, the pressure changes by +0.75 and −0.64 GPa, which is a bulk modulus of 34.7 GPa. Each 1% of volume changes a by 0.10% and c by 0.81%.", "The r²SCAN+rVV10 gap changes by −12 meV when squeezed and by −58 meV when stretched. Those make no single slope. The squeezed side alone gives a dE/d ln V of 0.58 eV and the stretched side −2.91, and neither counts as a result.", "The least direct gap changes by −78 meV when squeezed and by −24 meV when stretched. Those make no single slope. The squeezed side alone gives a dE/d ln V of 3.88 eV and the stretched side −1.22, and neither counts as a result."]}, "run_times": {"this_property": ["r²SCAN+rVV10 relaxation in a fixed cell, 5 runs (12 atoms, 245 k-points): from 5 s (1 step) to 12 s (4 steps) on 16 vCPUs (Intel Xeon), summing to 41 s.", "r²SCAN+rVV10 single point with band energies, 3 runs (12 atoms, 75 k-points, bands at 23 k-points): 13 s each on 4 vCPUs (Intel Xeon), summing to 39 s.", "Together these used 14 vCPU-minutes."]}}